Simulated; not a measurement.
{"formula": "Mn2FeCr3O8", "space_group": "R-3m", "property": "phonon spectrum", "method": {"name": "harmonic phonons by finite displacements in r²SCAN+U", "program": "The DFT code for the forces and phonopy 4.13 for the interpolation, with our own scripts for the force constants and sums", "known_error": "In our tests of r²SCAN on magnetic insulators, mostly with a U, the highest optical frequency at Γ, without any longitudinal shift, was typically 1% from the measured one and at worst 35% (17 crystals), and the entropy, which lacks the spins' part, up to 22% too low (4)."}, "notes": ["The force constants are from frozen waves at 6 distinct wavevectors, on a superlattice that is at least 11 Å across.", "Its magnetic state has less symmetry than its space group, as has any distortion that comes with it, which can split modes, and where it makes two kinds of one named point, the softer is listed.", "The LO–TO splitting is from Born charges and ε∞ found by perturbation theory with PBEsol+U, on the crystal as relaxed in PBEsol+U, with a U of 2.8 eV on Cr, 3.5 eV on Fe and 3.9 eV on Mn, so the longitudinal modes and the highest frequency are less sure than the rest.", "The sums over the modes are given whether or not the crystal survives to each temperature, and leave out anharmonicity, thermal expansion and the spins' part.", "An instability between the calculated wavevectors could be missed, as could a weak one to a uniform strain.", "The Debye temperature is that of a Debye spectrum with the same mean frequency, and can lie far from the usual one, which rests on the sound waves.", "The dispersion's lines are in the reciprocal axes of the conventional cell, and run from Γ up to the wave that doubles the primitive cell. A point with * is interpolated, which is least sure for the lowest branches, and can make a real mode imaginary. At ζ = 0 the longitudinal modes have their shift for that direction. The moments make some equivalent directions unlike. Each line is only one of those, and its indices don't say which.", "Wavevectors q are in the reciprocal axes of the conventional cell.", "The remaining notes are on the crystal's structure and ground state.", "In our tests on oxides, the gap in r²SCAN with a U missed measured ones by 0.5 eV on average, and was about as often too wide as too narrow.", "r²SCAN+U can choose the wrong magnetic order, or give one to a crystal that really has none."], "caution": "The crystal's structure or ground state is in some doubt; see the notes after the results.", "structure": {"cell": {"a": 5.985, "c": 14.698}, "sites": [["Mn", "6c", 0, 0, 0.376], ["Fe", "3a", 0, 0, 0], ["Cr", "9d", 0.5, 0, 0.5], ["O", "6c", 0, 0, 0.2364], ["O", "18h", 0.1497, 0.8503, 0.0891]], "relaxed_in": "r²SCAN+U (U = 1.7 eV on Mn, 2.5 eV on Fe and 1 eV on Cr)", "starting_structure": "a calculated one from the Materials Project"}, "values": {"has_imaginary_modes": false, "highest_frequency_cm-1": 673, "optical_frequencies_at_gamma_cm-1": [170, 170, 176, 187, 188, 193, 194, 194, 197, 274, 278, 327, 358, 363, 364, 368, 408, 410, 415, 419, 427, 432, 432, 450, 453, 458, 469, 469, 488, 492, 495, 567, 570, 572, 577, 584, 589, 629, 665], "frequencies_at_zone_boundary_cm-1": {"q = (0, 0, 3/2)": [93, 94, 129, 130, 171, 187, 194, 199, 202, 246, 249, 250, 264, 264, 271, 344, 354, 385, 387, 405, 408, 412, 413, 427, 440, 441, 449, 453, 456, 456, 487, 508, 510, 538, 561, 563, 571, 573, 603, 606, 657, 673], "q = (1/2, 0, 1/2)": [93, 96, 137, 140, 165, 170, 177, 194, 213, 216, 252, 267, 268, 276, 291, 317, 322, 375, 379, 387, 392, 424, 429, 431, 435, 440, 442, 452, 453, 458, 513, 518, 522, 549, 551, 560, 564, 579, 606, 621, 657, 658], "q = (0, 1/2, 1)": [123, 124, 131, 133, 181, 186, 191, 194, 217, 242, 255, 258, 266, 277, 290, 292, 327, 354, 380, 394, 408, 413, 423, 434, 437, 442, 444, 448, 452, 459, 536, 540, 541, 546, 546, 554, 564, 572, 611, 611, 637, 642]}, "dispersion_cm-1": {"(ζ, 0, 0)": {"ζ = 0": [0, 0, 0, 170, 172, 176, 188, 190, 194, 194, 196, 197, 276, 279, 327, 359, 363, 364, 368, 409, 412, 418, 421, 427, 432, 432, 452, 458, 468, 469, 488, 493, 495, 524, 568, 572, 577, 584, 589, 629, 652, 665], "ζ = 3/4*": [90, 112, 138, 152, 170, 179, 185, 200, 203, 216, 224, 234, 262, 293, 310, 325, 341, 378, 385, 392, 399, 418, 424, 433, 435, 443, 444, 448, 453, 454, 508, 518, 524, 537, 554, 559, 571, 576, 604, 622, 649, 659], "ζ = 3/2": [123, 124, 131, 133, 181, 186, 191, 194, 217, 242, 255, 258, 266, 277, 290, 292, 327, 354, 380, 394, 408, 413, 423, 434, 437, 442, 444, 448, 452, 459, 536, 540, 541, 546, 546, 554, 564, 572, 611, 611, 637, 642]}, "(ζ, ζ, 0)": {"ζ = 0": [0, 0, 0, 170, 172, 176, 188, 192, 193, 195, 195, 197, 276, 278, 327, 359, 363, 364, 367, 410, 411, 419, 421, 428, 432, 432, 453, 458, 467, 469, 489, 493, 495, 524, 567, 572, 577, 584, 589, 629, 652, 665], "ζ = 1/3*": [111, 134, 137, 139, 175, 179, 191, 195, 207, 211, 246, 253, 274, 289, 292, 302, 343, 347, 376, 391, 401, 420, 426, 429, 438, 442, 446, 448, 450, 460, 530, 534, 536, 541, 551, 558, 563, 571, 605, 633, 635, 646], "ζ = 1/2": [123, 123, 129, 135, 179, 185, 190, 192, 215, 241, 255, 255, 259, 270, 290, 293, 325, 380, 388, 392, 411, 413, 421, 433, 438, 441, 444, 448, 450, 459, 533, 543, 543, 543, 548, 550, 563, 564, 612, 617, 636, 641]}, "(0, 0, ζ)": {"ζ = 0": [0, 0, 0, 170, 170, 176, 187, 188, 193, 194, 195, 197, 274, 278, 358, 359, 364, 364, 373, 408, 410, 415, 427, 432, 432, 440, 450, 454, 469, 469, 489, 492, 495, 511, 569, 570, 572, 584, 586, 626, 659, 665], "ζ = 3/4*": [57, 58, 127, 153, 154, 182, 191, 193, 194, 203, 213, 214, 277, 279, 336, 349, 360, 376, 377, 408, 408, 415, 424, 426, 437, 438, 450, 453, 458, 460, 486, 501, 503, 525, 564, 565, 580, 581, 588, 619, 658, 669], "ζ = 3/2": [93, 94, 129, 130, 171, 187, 194, 199, 202, 246, 249, 250, 264, 264, 271, 344, 354, 385, 387, 405, 408, 412, 413, 427, 440, 441, 449, 453, 456, 456, 487, 508, 510, 538, 561, 563, 571, 573, 603, 606, 657, 673]}}, "density_of_states": {"bin_width_cm-1": 40, "percent_of_modes": [0, 1, 3, 6, 11, 6, 6, 5, 4, 7, 13, 11, 3, 9, 7, 5, 4]}, "mean_frequency_cm-1": 381, "mean_frequency_by_element_cm-1": {"Mn": 211, "Fe": 246, "Cr": 314, "O": 466}, "debye_temperature_of_the_mean_frequency_K": 731, "widest_gap_cm-1": 17, "branch_groups": [{"branches": 30, "range_cm-1": [0, 469], "kinetic_energy_percent": {"O": 44, "Cr": 27, "Mn": 19}}, {"branches": 12, "range_cm-1": [486, 673], "kinetic_energy_percent": {"O": 89}}], "zero_point_energy_meV_per_atom": 70.9, "vibrational_free_energy_meV_per_atom": {"50 K": 71, "100 K": 70, "200 K": 64, "298 K": 50, "600 K": -26, "1000 K": -181}, "vibrational_entropy_J_per_K_mol_atoms": {"50 K": 0.6, "100 K": 2.9, "200 K": 9.7, "298 K": 16.2, "600 K": 31.0, "1000 K": 43.2}, "isochoric_heat_capacity_J_per_K_mol_atoms": {"50 K": 1.6, "100 K": 5.9, "200 K": 14.0, "298 K": 18.6, "600 K": 23.0, "1000 K": 24.2}, "isochoric_specific_heat_at_298_K_J_per_g_K": 0.579, "mean_on_site_force_constant_N_per_m": {"Mn": 176, "Fe": 240, "Cr": 356, "O": 219}, "rms_displacement_along_one_axis_at_298_K_Å": {"Mn": 0.073, "Fe": 0.068, "Cr": 0.06, "O": 0.071}, "rms_displacement_along_one_axis_at_0_K_Å": {"Mn": 0.042, "Fe": 0.039, "Cr": 0.036, "O": 0.051}, "rms_displacement_by_axis_at_298_K_Å": {"Mn": {"c": 0.074, "perpendicular to c": 0.072}, "Fe": {"c": 0.06, "perpendicular to c": 0.071}, "Cr": {"c": 0.061, "perpendicular to c": 0.059}, "O": {"c": 0.071, "perpendicular to c": 0.07}}}, "ground_state": {"method": "r²SCAN+U", "program": "dft", "energy_above_hull_meV_per_atom": 3, "magnetic_order": "antiferromagnetic"}, "notes_on_the_results": {"notes": ["The optical frequencies at Γ are without the shift of the longitudinal modes, which takes none above the highest.", "The zone's boundary is listed only where a wave doubles the cell. The softest mode there has 48% of its kinetic energy on Cr, 29% on O and 22% on Mn, and moves the atoms mostly perpendicular to c.", "The forces are those of its calculated antiferromagnetic order at 0 K.", "The remaining notes are on the crystal's structure and ground state.", "In rougher runs, whose k-points may differ, another magnetic order lies only 2.1 meV per Mn or Fe or Cr atom above the one that is given, and has a gap in r²SCAN+U that is about 0.3 eV narrower.", "In its magnetic order, a distortion strains the crystal by up to 0.4% and shifts atoms by up to 0.02 Å, which is averaged out in the structure that is given."]}, "run_times": {"this_property": ["r²SCAN+U single point, 210 runs (spin-polarised): from 23 s (28 atoms, 96 k-points) to 3.4 min (56 atoms, 48 k-points) on 16 vCPUs (AMD EPYC), summing to 5.0 h.", "PBEsol+U single point, 2 runs (28 atoms, spin-polarised): 20 s (32 k-points) and 1.7 min (147 k-points) on 4 vCPUs.", "PBEsol+U relaxation (28 atoms, 32 k-points, spin-polarised, 5 steps): 32 s on 4 vCPUs (AMD EPYC 9R45).", "PBEsol+U single point with band energies (28 atoms, 147 k-points, bands at 87 k-points, spin-polarised): 68 s on 16 vCPUs (AMD EPYC).", "PBEsol+U single point with band energies, 2 runs (28 atoms, 147 k-points, spin-polarised): 65 s (bands at 11 k-points) and 91 s (bands at 15 k-points) on 4 vCPUs (AMD EPYC).", "PBEsol+U DFPT permittivity and Born charges with their ground state (28 atoms, 63 k-points, further k-points of its own for the field's response, spin-polarised): 91 s on 16 vCPUs (AMD EPYC).", "phonopy, phonon spectrum and thermal properties from given force constants (14 atoms): 5 s on 4 vCPUs (AMD EPYC).", "phonopy, phonon density of states from given force constants (14 atoms): 4 s on 4 vCPUs (AMD EPYC).", "phonopy, phonon dispersion from given force constants (14 atoms): 2 s on 4 vCPUs (AMD EPYC).", "Together these used 81 vCPU-hours."]}}